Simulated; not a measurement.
{"title": "the first reaction of F• near the Si–Ge back bond of (*Ge)₂(*SiF)SiF, on Si(100)-(2×1), with one F on each dimer atom", "sort": "an etchant's first reaction at a bond", "process": "chemical etching, by neutral molecules or atoms in a vacuum, with no ions, light or solvent", "equation": "the surface + F(g) → F (on the site's own Si49), with the surface's Ge41–Si49 (the named bond) parted", "notation": "A star marks an atom that is bound to the rest of the solid, a dot a dangling bond, and (g) one molecule or atom in the gas.", "surface": "Si(100)-(2×1), with one F on each dimer atom. Ge took the place of two of the Si atoms that bind the reacting atom to the solid.", "molecules": ["F, fluorine atom"], "method": {"slab": "The slab was cut from the bulk crystal, with 7 atomic layers and an H-capped back. The lowest 2 layers and their H are held. For this record DFT relaxed all but the 32 held atoms of the slab's 80 (Ge₂Si₅₄H₁₆F₈), in a periodic cell of 10.87 by 10.87 Å at 90° (1.18 nm²) that is 25 Å high.", "dft": "Plane-wave PAW DFT, with a cutoff of 570 eV (around which the plane waves fade out), a 2×2 mesh of k-points shifted from Γ by 0.5 and 0.5 of a step, Gaussian smearing of 0.01 eV and a dipole correction. Each gas is one molecule in a box, at the same cutoff. Structures were converged on r²SCAN+rVV10's own forces, to 0.03 eV/Å unless a doubt says otherwise, by our optimiser, in which a learned potential only chooses the next point. Each energy is then a single point with a search for lower electronic states, magnetic ones included. The values in HSE06-D3(BJ), rev-vdW-DF2 and RPBE are such single points on r²SCAN+rVV10's structures, and not those methods' own minima or saddles. RPBE has no dispersion term, so can put a state that dispersion binds, as it does a large adsorbed molecule, far too high.", "search": "Paths were searched with the potential PET-MAD (PET-MAD-S 1.6, learned from r²SCAN without spin), with D3(BJ) added. From 3 choices of reacting atoms it relaxed 125 poses with the bonds half made, tried to climb from 10 of them to saddles, and drove the bonds from 10 other starts, and found 17 paths, repeats included. The choices were of these sorts: at the reacting atom; at its neighbour. 6 of the lowest paths were then tried in DFT. The record gives one that runs downhill from the gas if there is one, and otherwise the lowest, preferring those without side reactions. Each saddle has a negative curvature in DFT, and was followed down on both sides. A lower path, or another reaction altogether, may exist. Any barrier between the gas and the path's start wasn't searched for in DFT. Beside those counts, a second search from 24 new starts, with another learned potential, offered DFT two further paths. The path that is given came from it. Paths that begin after some other reaction were refused.", "clusters": "A value “on a cluster” is the slab's in HSE06-D3(BJ), plus the named method's less HSE06-D3(BJ)'s on H19F2Ge2Si11, which is cut from each structure around the reacting atoms, with H on its 19 cut bonds. A gas is its own cluster. Those runs are the DFT code's, all-electron and scalar-relativistic, with the functionals in x2c-TZVPPall with added diffuse functions, and with no counterpoise correction. Whatever the cluster leaves out, such as most of a molecule's binding by dispersion, stays the hybrid's. As a test of the cut, the change from r²SCAN+rVV10 to HSE06-D3(BJ) in the reaction energy differs by 0.06 eV between cluster and slab, or 1% of that value.", "zero_point_terms": "They are harmonic, from the vibrations of 7 atoms at and around the reacting bonds, with all the others held.", "warnings": "The optimiser's points go through the program's interface for dynamics, which can warn of a trajectory's energy whenever the search jumps to an unrelated structure. A real change of electronic state at a given structure shows against its single point, and is then listed as a doubt."}, "known_errors": ["For five abstractions of H from silanes and germane by H or Br atoms in the gas, whose measured activation energies are 0.03 to 0.22 eV, r²SCAN+rVV10 and HSE06-D3(BJ) gave no barrier, and CCSD(T) on r²SCAN+rVV10's paths was 67% too low, so all missed our mark. The highest step of one atom's removal didn't predict the measured activation energies of eight whole etches of Si and SiO₂, and missed our mark. Three of those, all by halogens or their atoms, had a stage for which no path to a stable product was found, and the other five were off by 0.8 eV on average (about 80%).", "In a random 44 steps with a whole barrier, a harder search from another seed moved that by a mean 0.04 eV (3%), and lowered no highest saddle by over 0.05 eV, but in two it found only a barrier 0.3 or 0.5 eV (5 or 48%) higher. Of eight with a partial or stray path, it lowered one by 1.05 eV (75% of those barriers' mean). Of 11 with no barrier, it gave a saddle in one. ", "Energies are electronic ones, extrapolated to no smearing, with no zero-point, thermal or entropy terms and no spin–orbit coupling. They hold for this slab and coverage, and the slab's size wasn't varied for this case.", "Only this bond was searched, so the etchant may react more easily at another. "], "doubts": ["Semilocal DFT spreads an unpaired electron too widely, which usually lowers a radical's barriers, and can remove them.", "Some of these results are doubtful; see the notes after them."], "reacting_bonds": {"mechanism_searched": "A search for the cleavage of just this bond found no path from the whole etchant and surface. So this one asked only for the radical's binding to either of its atoms, and the equation tells what followed. A further try then did find a path for that cleavage, which has a record of its own.", "how_the_search_began": "at the reacting atom", "bonds_to_form": ["Si49–F81"]}, "outcome": "One saddle was found on the path. The etchant first binds elsewhere (Ge41–F81), so the path starts from there.", "values": [{"quantity": "barrier, from where the etchant first binds", "definition": "The energy of the saddle less that of the path's start.", "eV": {"r²SCAN+rVV10": 0.17, "HSE06-D3(BJ)": 0.3, "rev-vdW-DF2": 0.09, "RPBE": 0.11, "ωB97M-V on a cluster": 0.29}, "agreement": "The slab's 3 methods with dispersion span 0.21 eV, or 124% of r²SCAN+rVV10's value.", "zero_point_term_to_add_eV": {"r²SCAN+rVV10": -0.02}}, {"quantity": "saddle's energy from the gas", "definition": "The energy of the saddle less that of the reactants apart. It's negative where the saddle lies below the gas's level.", "eV": {"r²SCAN+rVV10": -2.52, "HSE06-D3(BJ)": -2.13, "rev-vdW-DF2": -2.83, "RPBE": -2.32, "ωB97M-V on a cluster": -2.14}, "agreement": "The slab's 3 methods with dispersion agree on the sign, and span 0.70 eV, or 28% of r²SCAN+rVV10's value. RPBE, without dispersion, has the same sign as r²SCAN+rVV10.", "zero_point_term_to_add_eV": {"r²SCAN+rVV10": 0.02}}, {"quantity": "reverse barrier, for a part of the step", "definition": "The energy of the saddle less that of the path's end.", "eV": {"r²SCAN+rVV10": 1.38, "HSE06-D3(BJ)": 1.49, "rev-vdW-DF2": 1.24, "RPBE": 1.22, "ωB97M-V on a cluster": 1.65}, "agreement": "The slab's 3 methods with dispersion span 0.25 eV, or 18% of r²SCAN+rVV10's value.", "zero_point_term_to_add_eV": {"r²SCAN+rVV10": -0.04}}, {"quantity": "reaction energy", "definition": "The energy of the path's end less that of the reactants apart. It's negative where the step releases energy. The product is the minimum in which this path ends, and may not be the lowest.", "eV": {"r²SCAN+rVV10": -3.91, "HSE06-D3(BJ)": -3.62, "rev-vdW-DF2": -4.07, "RPBE": -3.54, "ωB97M-V on a cluster": -3.79}, "agreement": "The slab's 3 methods with dispersion agree on the sign, and span 0.45 eV, or 12% of r²SCAN+rVV10's value. RPBE, without dispersion, has the same sign as r²SCAN+rVV10.", "zero_point_term_to_add_eV": {"r²SCAN+rVV10": 0.06}}], "notes": ["HSE06-D3(BJ)'s values, and those on a cluster that build on them, are less sure, since the program warned of the path's start (dispersion reference change).", "RPBE's values are less sure, since the program warned of the path's end (changed spin)."], "states": {"about": "All of these are r²SCAN+rVV10's, unless a key names another method. An atom's number is its place in the cell, and a bonded neighbour is any atom within about 1.3 times the sum of the covalent radii, which at a saddle can be a mere contact. Energies count from the surface before the step, with any arriving gas far away. An imaginary wavenumber is from DFT's curvature along a direction that the optimiser's model gave, so its size is a lower limit. Bader's charges are left out where their basins were doubtful, and on a slab with covalent bonds between like atoms, where their signs can mislead. Löwdin's are on another scale, and are too positive by the electrons that their orbitals miss, as their mean shows. Atoms' moments are Hirshfeld's. A slab's gap and edges are those of the whole thin slab at its k-points, surface states and underside included, so they aren't the material's own. Those points omit Γ, so they can overstate even the slab's gap, and serve only to compare states. The dipole is the whole cell's, and is positive where its positive end is on top.", "in_order": [{"state": "the surface before the step", "is": "a minimum", "bonded_neighbours_Å": {"Si49": "F73 1.60, Ge48 2.38, Ge41 2.38, Si52 2.42"}, "loewdin_charges_e": {"Si49": 0.74, "mean of all atoms": 0.04}, "gap_eV": {"r²SCAN+rVV10": 1.43, "HSE06-D3(BJ)": 1.87}, "band_edges_from_the_vacuum_eV": {"r²SCAN+rVV10": {"highest_filled": -6.69, "lowest_empty": -5.26}, "HSE06-D3(BJ)": {"highest_filled": -7.06, "lowest_empty": -5.18}}, "dipole_e_Å": -1.0}, {"state": "the arriving gas", "is": "an atom of F", "bonded_neighbours_Å": {"F81": "none"}, "loewdin_charges_e": {"F81": 0.0, "mean of all atoms": 0.0}, "moments_muB": {"molecule": 1.0, "F81": 1.0}}, {"state": "the path's start", "is": "a minimum", "energy_eV": -2.69, "lengths_Å": {"Si49–F81": 3.2}, "bonded_neighbours_Å": {"Si49": "F73 1.60, Ge48 2.38, Ge41 2.41, Si52 2.41", "F81": "Ge41 1.81"}, "loewdin_charges_e": {"Si49": 0.72, "F81": -0.49, "mean of all atoms": 0.04}, "moments_muB": {"cell": 1.0, "Si37": 0.41}, "gap_eV": {"r²SCAN+rVV10": 0.62, "HSE06-D3(BJ)": 0.94}, "dipole_e_Å": -1.17, "other_bonds_since_the_reactants": "Ge41–F81 formed, and Si37–Ge41 parted"}, {"state": "the saddle", "is": "a saddle", "energy_eV": -2.52, "lengths_Å": {"Si49–F81": 2.46}, "imaginary_wavenumber_per_cm": 111, "bonded_neighbours_Å": {"Si49": "F73 1.59, Ge48 2.39, Ge41 2.48, Si52 2.40", "F81": "Ge41 1.92"}, "loewdin_charges_e": {"Si49": 0.81, "F81": -0.51, "mean of all atoms": 0.04}, "moments_muB": {"cell": 1.0, "Si37": 0.17, "Si49": 0.14, "Ge41": 0.12, "F81": 0.11}, "gap_eV": {"r²SCAN+rVV10": 0.38, "HSE06-D3(BJ)": 0.75}, "dipole_e_Å": -1.1, "other_bonds_since_the_reactants": "Ge41–F81 formed"}, {"state": "the path's end", "is": "a minimum", "energy_eV": -3.91, "lengths_Å": {"Si49–F81": 1.59}, "bonded_neighbours_Å": {"Si49": "F81 1.59, F73 1.61, Si52 2.39, Ge48 2.42", "F81": "Si49 1.59"}, "loewdin_charges_e": {"Si49": 1.19, "F81": -0.45, "mean of all atoms": 0.04}, "moments_muB": {"cell": 1.0, "Ge41": 0.43}, "gap_eV": {"r²SCAN+rVV10": 0.52, "HSE06-D3(BJ)": 0.87}, "dipole_e_Å": -1.03, "other_bonds_since_the_reactants": "Ge41–Si49 parted"}]}, "structures": {"about": "Positions in Å of the reacting groups and the atoms that hold them, with the vacuum along +z. The minima and saddles are r²SCAN+rVV10's. The slab is periodic in its plane, so two bonded atoms may be printed a cell apart.", "the path's start": "Ge41 3.84 7.05 14.30; Ge48 1.40 4.01 13.76; Si49 3.22 4.85 15.05; Si52 4.96 3.18 14.94; F73 2.80 5.00 16.59; F81 2.89 7.99 15.52", "the saddle": "Ge41 4.00 6.85 13.95; Ge48 1.42 4.02 13.78; Si49 3.29 4.76 15.08; Si52 5.02 3.10 14.95; F73 2.98 4.92 16.63; F81 2.52 7.10 15.16", "the path's end": "Ge41 4.15 6.79 13.67; Ge48 1.44 4.05 13.83; Si49 3.13 4.36 15.55; Si52 5.08 3.11 14.99; F73 2.59 3.36 16.68; F81 3.22 5.74 16.33"}, "notes_on_the_results": {"doubts": ["By the path's start, Si37–Ge41 parted too. The search didn't ask for that, and the energies include it.", "By the path's end, Ge41–Si49 parted too. The search didn't ask for that, and the energies include it.", "A lower electronic state turned up at the path's start, and was relaxed there. The path itself was followed in a higher one.", "Another proposed path, which might be lower, came to nothing in DFT. The etchant had already reacted where the path began.", "One of the potential's lowest adsorbed complexes reacted as DFT relaxed it, by this step or another, so there may be a way with no barrier.", "The program warned of the electronic state or energy of the path's end (changed spin)."]}, "run_times": ["r²SCAN+rVV10 relaxation, with the learned potential PET-MAD choosing the steps, 6 runs (80 to 81 atoms): 48 to 2,406 s each on 16 vCPUs (AMD EPYC, Intel Xeon).", "r²SCAN+rVV10 single point, with a search for lower electronic states, 11 runs (80 to 81 atoms): 84 to 680 s each on 16 vCPUs (AMD EPYC, Intel Xeon).", "search for the step's paths with the learned potential PET-MAD and D3(BJ), 2 runs (81 atoms): 972 to 2,303 s each on 16 vCPUs (AMD EPYC, Intel Xeon).", "starts for a second search with the learned potential PET-MAD and D3(BJ), 2 runs (81 atoms): 101 to 132 s each on 8 vCPUs (AMD EPYC, Intel Xeon).", "searches for saddles and their ends with a learned potential, and not DFT, 2 runs (81 atoms): 14 to 53 s each on one shared H100.", "r²SCAN+rVV10 relaxation of a molecule in the DFT code, with the learned potential PET-MAD choosing the steps (1 atoms): 19 s on 8 vCPUs (AMD EPYC).", "r²SCAN+rVV10 single point of a molecule in the DFT code, with a search for lower electronic states (1 atoms): 22 s on 8 vCPUs (AMD EPYC).", "r²SCAN+rVV10 search for saddles and their ends in the DFT code, with the learned potential PET-MAD choosing the steps, 2 runs (81 atoms): 8,254 to 21,513 s each on 16 vCPUs (AMD EPYC, Intel Xeon).", "search for the lowest product with the learned potential PET-MAD and D3(BJ) (81 atoms): 220 s on 16 vCPUs (AMD EPYC).", "single points on a second search's paths with the learned potential PET-MAD and D3(BJ) (81 atoms): 45 s on 4 vCPUs (Intel Xeon).", "rev-vdW-DF2 single point of a molecule in the DFT code, with a search for lower electronic states (1 atoms): 17 s on 8 vCPUs (AMD EPYC).", "RPBE single point of a molecule in the DFT code, with a search for lower electronic states (1 atoms): 8 s on 8 vCPUs (AMD EPYC).", "HSE06-D3(BJ) single point of a molecule in the DFT code, with a search for lower electronic states (1 atoms): 10 s on 8 vCPUs (AMD EPYC).", "rev-vdW-DF2 single point, with a search for lower electronic states, 2 runs (80 to 81 atoms): 44 to 263 s each on 16 vCPUs (AMD EPYC).", "RPBE single point, with a search for lower electronic states, 2 runs (80 to 81 atoms): 40 to 69 s each on 16 vCPUs (AMD EPYC).", "HSE06-D3(BJ) single point, with a search for lower electronic states (80 atoms): 14 s on one H200.", "rev-vdW-DF2 single points on 3 structures in the DFT code, with a search for lower electronic states (81 atoms): 702 s on 16 vCPUs (AMD EPYC).", "RPBE single points on 3 structures in the DFT code, with a search for lower electronic states (81 atoms): 364 s on 16 vCPUs (Intel Xeon).", "HSE06-D3(BJ) single points on 3 structures in the DFT code, with a search for lower electronic states (81 atoms): 64 s on one H100.", "r²SCAN+rVV10 force constants by finite differences in the DFT code, 6 runs (80 to 81 atoms): 344 to 1,542 s each on 16 vCPUs (AMD EPYC, AMD EPYC 9755, Intel Xeon 6975P-C).", "r²SCAN+rVV10 force constants by finite differences in the DFT code (1 atoms): 24 s on 8 vCPUs (AMD EPYC).", "single points of a molecule or a capped cluster in HSE06-D3(BJ), ωB97M-V, r²SCAN+rVV10, in a triple-zeta basis, in the DFT code, 4 runs (1 to 33 atoms): 3 to 167 s each on 8 vCPUs (AMD EPYC, Intel Xeon).", "single points of a molecule or a capped cluster in HSE06-D3(BJ), ωB97M-V, r²SCAN+rVV10, in a triple-zeta basis, in the DFT code, 3 runs (34 atoms): 72 to 127 s each on 16 vCPUs (AMD EPYC, Intel Xeon).", "search for open lines to the bond with the learned potential PET-MAD and D3(BJ) (81 atoms): 863 s on 16 vCPUs (Intel Xeon).", "r²SCAN+rVV10 search for a direct attack in the DFT code, with the learned potential PET-MAD choosing the steps, 5 runs (81 atoms): 942 to 2,765 s each on 16 vCPUs (AMD EPYC, Intel Xeon).", "first guesses at the step's saddles with the learned potential PET-MAD and D3(BJ) (81 atoms): 141 s on 16 vCPUs (AMD EPYC).", "relaxations with a learned potential, and not DFT (81 atoms): 16 s on one shared H100.", "checks of the proposed structures with the learned potential PET-MAD and D3(BJ) (81 atoms): 34 s on 8 vCPUs (AMD EPYC).", "search for an intact product with the learned potential PET-MAD and D3(BJ) (81 atoms): 231 s on 16 vCPUs (AMD EPYC).", "HSE06-D3(BJ) single point, with a search for lower electronic states (81 atoms): 20 s on one H100.", "CCSD(T) of a molecule or a capped cluster in a triple-zeta basis, with MP2 in a quadruple-zeta one, in the DFT code, 2 runs (25 to 26 atoms): 271 to 898 s each on 32 vCPUs (AMD EPYC).", "CCSD(T) of a molecule or a capped cluster in a triple-zeta basis, with MP2 in a quadruple-zeta one, in the DFT code (1 atoms): 5 s on 8 vCPUs (AMD EPYC)."]}